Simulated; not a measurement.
{"material": "amorphous Ta₉₄Al₆ oxide", "nominal_atomic_percent": {"Al": 1.74, "O": 70.93, "Ta": 27.33}, "how_its_cells_were_made": "The learned potential PET-MAD-S 1.6 cooled 6 melts of about 102 atoms (starting temperature 4100 to 4500 K) at 90 to 98 K/ps, with its pressure corrected to DFT's, to 45% of their starting temperature, and then to 300 K in a few ps. VASP, in r²SCAN+rVV10 without spin, then relaxed each glass's atoms and volume at 0 K. Springs kept the hot anions from pairing. So fast a quench leaves more disorder than a real glass has, and the composition may really crystallise or unmix.", "cell": "Number 4 of 6. One cell's values scatter about the glass's.", "atoms_in_the_cell": {"Al": 2, "O": 73, "Ta": 28}, "structure": {"method": "A learned potential's quench, last relaxed in r²SCAN+rVV10 by our DFT code.", "cubic_cell_side_angstrom": 11.156, "positions_angstrom": {"Al": [[9.72, 0.63, 2.05], [0.55, 7.98, 6.22]], "O": [[3.32, 10.38, 8.46], [0.87, 1.65, 10.4], [6.25, 3.83, 6.03], [0.71, 4.54, 2.32], [7.54, 0.41, 9.67], [5.36, 10.09, 9.9], [3.79, 4.67, 1.47], [2.78, 4.52, 7.84], [5.85, 3.5, 0.15], [6.29, 9.8, 3.9], [0.45, 6.03, 8.84], [1.47, 7.02, 1.05], [10.42, 10.83, 9.21], [8.16, 0.32, 1.3], [3.59, 7.79, 9.81], [5.42, 7.08, 4.32], [5.39, 0.93, 0.29], [8.56, 9.62, 8.18], [6.18, 1.23, 4.94], [11.0, 6.73, 3.91], [7.16, 5.99, 6.97], [8.05, 9.18, 11.01], [5.32, 5.87, 10.69], [4.21, 2.45, 6.3], [4.22, 8.1, 6.85], [10.67, 7.94, 10.6], [5.1, 2.07, 2.67], [2.02, 6.56, 6.41], [9.79, 8.75, 2.02], [9.07, 4.17, 6.29], [10.86, 4.4, 10.98], [9.27, 7.34, 8.4], [2.77, 6.07, 3.82], [3.51, 0.06, 5.24], [4.43, 1.55, 8.59], [9.54, 4.35, 3.41], [2.41, 2.56, 1.88], [8.22, 6.2, 4.63], [8.18, 4.31, 0.83], [0.16, 0.14, 1.47], [10.43, 9.11, 5.54], [2.28, 5.43, 10.56], [0.48, 4.35, 5.48], [0.54, 8.69, 7.86], [10.04, 6.33, 1.26], [8.27, 4.37, 9.18], [10.44, 0.8, 6.95], [6.1, 4.34, 3.73], [4.23, 7.48, 1.62], [0.46, 3.42, 8.04], [4.51, 5.58, 6.07], [9.58, 2.02, 8.98], [7.51, 1.97, 7.52], [2.76, 0.07, 2.42], [7.85, 6.54, 10.73], [9.48, 0.29, 3.73], [2.59, 10.8, 10.99], [3.31, 2.07, 10.84], [3.38, 3.41, 4.19], [10.01, 2.31, 1.65], [7.14, 7.54, 2.15], [0.9, 0.06, 4.71], [6.24, 7.98, 8.77], [5.76, 9.71, 1.34], [1.97, 8.66, 5.33], [5.83, 4.25, 8.58], [3.83, 8.83, 3.86], [1.85, 1.09, 7.53], [1.22, 9.08, 2.91], [10.69, 6.47, 6.44], [8.31, 11.11, 6.15], [7.2, 8.71, 6.06], [5.38, 10.59, 7.01]], "Ta": [[3.42, 7.3, 5.22], [6.5, 5.7, 5.04], [4.45, 2.74, 1.03], [10.3, 10.93, 5.31], [6.95, 10.78, 0.14], [4.52, 8.81, 8.56], [0.25, 1.67, 8.65], [7.69, 3.8, 7.48], [4.48, 4.12, 7.29], [6.59, 10.58, 5.56], [7.05, 4.84, 10.55], [0.46, 6.06, 10.71], [2.46, 4.42, 2.88], [5.21, 2.77, 4.43], [1.69, 0.97, 0.91], [10.04, 5.31, 4.95], [3.71, 6.48, 0.11], [8.69, 0.49, 8.17], [0.97, 5.11, 7.23], [7.65, 7.78, 7.59], [9.95, 4.11, 1.56], [3.58, 0.66, 7.04], [5.5, 8.5, 2.69], [10.3, 8.91, 9.0], [4.08, 0.39, 10.06], [8.54, 7.71, 0.92], [0.17, 7.69, 2.35], [2.39, 10.26, 3.94]]}}, "density": {"method": "The volume that VASP's r²SCAN+rVV10 gave after the learned potential's quench.", "known_error": "It was 4% from the measured density (root mean square) in 45 oxide glasses and dense films.", "g_per_cm3": 7.52}, "thermal_conductivity": {"method": "Calculated by the harmonic theory of Allen and Feldman, in r²SCAN+rVV10 without spin, by our plane-wave PAW DFT code. That relaxed the cell's atoms again at its volume, to 0.003 eV/Å, and found its force constants by perturbation theory, at 500 eV and Γ. They were interpolated to 4×4×4 wavevectors, with the long-ranged forces of the Born charges. A mode's diffusivity sums its couplings to the others by the heat flux, and we gave that sum's delta function a Gaussian's standard deviation of 1.1 meV, which is four spacings of the lower half of the modes. The modes have Bose–Einstein statistics, and the structure is frozen at every temperature. Anharmonicity, the long free paths of sound waves, any electrons' heat and a film's interfaces are left out.", "known_error": "It usually reads low, and it failed its check on films. For about 55 bulk oxide glasses at room temperature, it gave a median 0.8 of the measured value, and 0.65 to 1.1 for eight in ten. About a quarter of those were measured as diffusivities, which we multiplied by our own heat capacities. For 19 oxide and nitride films the median was 0.8 too, but that range was 0.5 to 1.6, and it predicted the changes between one laboratory's films no better than assuming none. In–Zn and In–Ga–Zn oxides read 0.45 to 0.75, and no oxide of Hf or Zr could be checked. Other temperatures are nearly unchecked, and the cold values can be much lower still, as Si₃N₄'s was at 100 K.", "at_300_k_w_per_m_k": 0.715, "along_x_y_and_z_at_300_k_w_per_m_k": [0.667, 0.693, 0.785], "by_temperature_w_per_m_k": {"100 K": 0.383, "150 K": 0.511, "200 K": 0.6, "250 K": 0.666, "300 K": 0.715, "400 K": 0.78, "500 K": 0.819, "600 K": 0.843}}, "dielectric_response": {"method": "Perturbation theory in r²SCAN+rVV10 by our DFT code, on a shifted 2×2×2 mesh, with the ions' part from the harmonic modes at Γ. One soft mode can dominate that part in a cell.", "known_error": "These weren't themselves checked against measurements. In 356 oxide cells both constants were a median 2% above those of a method in VASP, whose static constant erred by about 25% against measured oxides. That one was 1.6 to 1.8 times too high for five of nine films with much La or Zr, and only 0.4 to 0.6 of the four highest measured constants, those of Nb₂O₅, SrTa₂O₆, LaLuO₃ and a bismuth borate.", "electronic_dielectric_constant": 4.33, "static_dielectric_constant": 20.0, "mean_born_charges_e": {"Al": 3.48, "O": -2.5, "Ta": 6.26}}, "run_times": ["r²SCAN+rVV10 relaxation, perturbation theory with a field and Allen–Feldman sums in our DFT code (103 atoms): 1,028 s on 16 vCPUs (AMD EPYC)."]}